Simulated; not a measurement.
{"series": "AlN with 4 X on cation sites, in a cell of 48 formula units, as a film at 0% strain", "what_changes": "the element X", "about": "These values are gathered from the members' own records, and the series may have further members that aren't given here. A pair of members is compared in the methods that have both. The methods disagree on it if two put it in opposite orders, each by more than any stated margin, and it's otherwise too close to tell if one is within that margin. Signs are counted likewise. A percentage is null where the mean size is within the margin. Agreement between methods doesn't show that they're right.", "quantities": [{"quantity": "the wurtzite phase's gap, in eV", "methods_and_checks": ["DFT, from structures that the learned potential PET-MAD proposed. Each semilocal functional has its own relaxations, and any other method is a single point on those of r²SCAN+rVV10. A film is a bulk cell, strained from its own composition's stress-free wurtzite phase. The gap counts a defect's level. The nearest checks against measurements follow. The HSE06 gap, against AlScN, AlBN, AlYN and ZnMgO films: 12% off on 13 values (mark 10%); the changes are 39% off; 7 of 8 go the right way. This missed our marks."], "members": [{"member": "Sc", "r²SCAN+rVV10": 4.67, "r²SCAN": 4.69, "PBEsol": 4.01, "LDA": 4.11, "HSE06": 5.48}, {"member": "B", "r²SCAN+rVV10": 4.94, "r²SCAN": 4.95, "PBEsol": 4.16, "LDA": 4.45, "HSE06": 5.69}, {"member": "Y", "r²SCAN+rVV10": 4.18, "r²SCAN": 4.2, "PBEsol": 3.5, "LDA": 3.72, "HSE06": 4.96}, {"member": "Gd", "r²SCAN+rVV10": 4.07, "r²SCAN": 4.09, "PBEsol": 3.39, "LDA": 3.61, "HSE06": 4.82}, {"member": "La", "r²SCAN+rVV10": 3.4, "r²SCAN": 3.42, "PBEsol": 2.77, "LDA": 2.91, "HSE06": 4.23}, {"member": "Lu", "r²SCAN+rVV10": 4.41, "r²SCAN": 4.42, "PBEsol": 3.71, "LDA": 3.97, "HSE06": 5.18}, {"member": "In", "r²SCAN+rVV10": 4.01, "r²SCAN": 4.02, "PBEsol": 3.36, "LDA": 3.6, "HSE06": 4.79}], "agreement": {"margin": 0.03, "all methods": {"on_each_member's_sign": {"agree": 7, "disagree": 0}, "on_each_pair's_order": {"agree": 20, "disagree": 0, "too_close_to_tell": 1}}, "r²SCAN against r²SCAN+rVV10": {"on_each_member's_sign": {"agree": 7, "disagree": 0}, "on_each_pair's_order": {"agree": 21, "disagree": 0}, "mean_difference": 0.0157, "mean_absolute_difference_as_percent_of_the_mean_size": 0.4, "mean_absolute_difference_in_changes_between_members_as_percent_of_their_mean_size": 1.0}, "PBEsol against r²SCAN+rVV10": {"on_each_member's_sign": {"agree": 7, "disagree": 0}, "on_each_pair's_order": {"agree": 20, "disagree": 0, "too_close_to_tell": 1}, "mean_difference": -0.683, "mean_absolute_difference_as_percent_of_the_mean_size": 16.1, "mean_absolute_difference_in_changes_between_members_as_percent_of_their_mean_size": 9.1}, "LDA against r²SCAN+rVV10": {"on_each_member's_sign": {"agree": 7, "disagree": 0}, "on_each_pair's_order": {"agree": 20, "disagree": 0, "too_close_to_tell": 1}, "mean_difference": -0.473, "mean_absolute_difference_as_percent_of_the_mean_size": 11.2, "mean_absolute_difference_in_changes_between_members_as_percent_of_their_mean_size": 9.2}, "HSE06 against r²SCAN+rVV10": {"on_each_member's_sign": {"agree": 7, "disagree": 0}, "on_each_pair's_order": {"agree": 20, "disagree": 0, "too_close_to_tell": 1}, "mean_difference": 0.781, "mean_absolute_difference_as_percent_of_the_mean_size": 18.4, "mean_absolute_difference_in_changes_between_members_as_percent_of_their_mean_size": 5.9}}}, {"quantity": "the barrier to uniform reversal by the layered hexagonal structure, in meV per formula unit", "methods_and_checks": ["DFT, from structures that the learned potential PET-MAD proposed. Each semilocal functional has its own relaxations, and any other method is a single point on those of r²SCAN+rVV10. A film is a bulk cell, strained from its own composition's stress-free wurtzite phase. A barrier is its top over the starting state, so it leaves out the larger climb from any lower structure on the way. Barriers have no measured values. The nearest checks against measurements follow, for r²SCAN+rVV10. The steepest slope of a uniform reversal's energy against its polarisation, in stress-free cells, against alloy films' coercive fields: 4.0 times as large on 9 values (mark 50%). This missed our marks. In clamped AlScN it's 6 times. Films switch by nuclei and moving walls. That slope's relative changes, against those of coercive fields: the changes are 39% off; 12 of 14 go the right way. This met our marks."], "members": [{"member": "Sc", "r²SCAN+rVV10": 379.1, "r²SCAN": 385.3, "PBEsol": 338.8, "LDA": 343.2, "HSE06": 375.9}, {"member": "B", "r²SCAN+rVV10": 399.9, "r²SCAN": 400.1, "PBEsol": 373.6, "LDA": 385.6, "HSE06": 395.6}, {"member": "Y", "r²SCAN+rVV10": 408.0, "r²SCAN": 412.1, "PBEsol": 366.5, "LDA": 374.9, "HSE06": 401.5}, {"member": "Gd", "r²SCAN+rVV10": 424.7, "r²SCAN": 428.2, "PBEsol": 383.6, "LDA": 392.9, "HSE06": 420.5}, {"member": "La", "r²SCAN+rVV10": 446.0, "r²SCAN": 444.3, "PBEsol": 408.5, "LDA": 421.3, "HSE06": 439.7}, {"member": "Lu", "r²SCAN+rVV10": 402.0, "r²SCAN": 407.2, "PBEsol": 362.0, "LDA": 368.9, "HSE06": 403.1}, {"member": "In", "r²SCAN+rVV10": 473.1, "r²SCAN": 476.6, "PBEsol": 436.6, "LDA": 449.1, "HSE06": 468.6}], "agreement": {"margin": 2.0, "all methods": {"on_each_member's_sign": {"agree": 7, "disagree": 0}, "on_each_pair's_order": {"agree": 18, "disagree": 2, "too_close_to_tell": 1}}, "r²SCAN against r²SCAN+rVV10": {"on_each_member's_sign": {"agree": 7, "disagree": 0}, "on_each_pair's_order": {"agree": 21, "disagree": 0}, "mean_difference": 3.0, "mean_absolute_difference_as_percent_of_the_mean_size": 0.8, "mean_absolute_difference_in_changes_between_members_as_percent_of_their_mean_size": 8.6}, "PBEsol against r²SCAN+rVV10": {"on_each_member's_sign": {"agree": 7, "disagree": 0}, "on_each_pair's_order": {"agree": 19, "disagree": 2}, "mean_difference": -37.6, "mean_absolute_difference_as_percent_of_the_mean_size": 9.0, "mean_absolute_difference_in_changes_between_members_as_percent_of_their_mean_size": 14.5}, "LDA against r²SCAN+rVV10": {"on_each_member's_sign": {"agree": 7, "disagree": 0}, "on_each_pair's_order": {"agree": 19, "disagree": 2}, "mean_difference": -28.1, "mean_absolute_difference_as_percent_of_the_mean_size": 6.7, "mean_absolute_difference_in_changes_between_members_as_percent_of_their_mean_size": 23.0}, "HSE06 against r²SCAN+rVV10": {"on_each_member's_sign": {"agree": 7, "disagree": 0}, "on_each_pair's_order": {"agree": 20, "disagree": 0, "too_close_to_tell": 1}, "mean_difference": -3.99, "mean_absolute_difference_as_percent_of_the_mean_size": 1.0, "mean_absolute_difference_in_changes_between_members_as_percent_of_their_mean_size": 7.4}}}, {"quantity": "the barrier on the lowest free path found, in meV per formula unit", "methods_and_checks": ["DFT, from structures that the learned potential PET-MAD proposed. Each semilocal functional has its own relaxations, and any other method is a single point on those of r²SCAN+rVV10. A film is a bulk cell, strained from its own composition's stress-free wurtzite phase. A barrier is its top over the starting state, so it leaves out the larger climb from any lower structure on the way. On a free path the rows of atoms needn't reverse in step, so its barrier depends on the cell's size. The main method is r²SCAN+rVV10. The other methods have only the saddle that is highest in the main one. Barriers have no measured values. The nearest checks against measurements follow, for r²SCAN+rVV10. The steepest slope of a uniform reversal's energy against its polarisation, in stress-free cells, against alloy films' coercive fields: 4.0 times as large on 9 values (mark 50%). This missed our marks. In clamped AlScN it's 6 times. Films switch by nuclei and moving walls. That slope's relative changes, against those of coercive fields: the changes are 39% off; 12 of 14 go the right way. This met our marks."], "members": [{"member": "Sc", "r²SCAN+rVV10": 83.5, "r²SCAN": 79.9, "PBEsol": 81.6, "LDA": 85.0, "HSE06": 80.4}, {"member": "B", "r²SCAN+rVV10": 85.6, "r²SCAN": 81.7, "PBEsol": 84.1, "LDA": 87.8, "HSE06": 82.4}, {"member": "Y", "r²SCAN+rVV10": 74.8, "r²SCAN": 71.2, "PBEsol": 73.8, "LDA": 76.8, "HSE06": 71.7}, {"member": "Gd", "r²SCAN+rVV10": 71.7, "r²SCAN": 68.4, "PBEsol": 70.6, "LDA": 73.4, "HSE06": 68.3}, {"member": "La", "r²SCAN+rVV10": 58.6, "r²SCAN": 53.1, "PBEsol": 60.0, "LDA": 62.9, "HSE06": 53.8}, {"member": "Lu", "r²SCAN+rVV10": 78.4, "r²SCAN": 75.0, "PBEsol": 76.6, "LDA": 79.9, "HSE06": 74.3}, {"member": "In", "r²SCAN+rVV10": 93.5, "r²SCAN": 89.3, "PBEsol": 91.6, "LDA": 95.6, "HSE06": 89.6}], "agreement": {"margin": 2.0, "all methods": {"on_each_member's_sign": {"agree": 7, "disagree": 0}, "on_each_pair's_order": {"agree": 20, "disagree": 0, "too_close_to_tell": 1}}, "r²SCAN against r²SCAN+rVV10": {"on_each_member's_sign": {"agree": 7, "disagree": 0}, "on_each_pair's_order": {"agree": 20, "disagree": 0, "too_close_to_tell": 1}, "mean_difference": -3.93, "mean_absolute_difference_as_percent_of_the_mean_size": 5.0, "mean_absolute_difference_in_changes_between_members_as_percent_of_their_mean_size": 6.0}, "PBEsol against r²SCAN+rVV10": {"on_each_member's_sign": {"agree": 7, "disagree": 0}, "on_each_pair's_order": {"agree": 21, "disagree": 0}, "mean_difference": -1.11, "mean_absolute_difference_as_percent_of_the_mean_size": 1.9, "mean_absolute_difference_in_changes_between_members_as_percent_of_their_mean_size": 8.8}, "LDA against r²SCAN+rVV10": {"on_each_member's_sign": {"agree": 7, "disagree": 0}, "on_each_pair's_order": {"agree": 21, "disagree": 0}, "mean_difference": 2.19, "mean_absolute_difference_as_percent_of_the_mean_size": 2.8, "mean_absolute_difference_in_changes_between_members_as_percent_of_their_mean_size": 7.2}, "HSE06 against r²SCAN+rVV10": {"on_each_member's_sign": {"agree": 7, "disagree": 0}, "on_each_pair's_order": {"agree": 20, "disagree": 0, "too_close_to_tell": 1}, "mean_difference": -3.66, "mean_absolute_difference_as_percent_of_the_mean_size": 4.7, "mean_absolute_difference_in_changes_between_members_as_percent_of_their_mean_size": 5.5}}}, {"quantity": "the polarisation that reverses by the layered hexagonal structure, in μC/cm²", "methods_and_checks": ["DFT, from structures that the learned potential PET-MAD proposed. Each semilocal functional has its own relaxations, and any other method is a single point on those of r²SCAN+rVV10. A film is a bulk cell, strained from its own composition's stress-free wurtzite phase. The nearest checks against measurements follow, for r²SCAN+rVV10. The polarisation, against the remanent one of AlScN, AlBN, AlYN, AlGdN, GaScN and ZnMgO films: 7% off on 15 values (mark 10%); the changes are 37% off; 6 of 6 go the right way. This met our marks."], "members": [{"member": "Sc", "r²SCAN+rVV10": 129.3, "r²SCAN": 129.2, "PBEsol": 128.2, "LDA": 130.1}, {"member": "B", "r²SCAN+rVV10": 138.9, "r²SCAN": 138.6, "PBEsol": 137.7, "LDA": 139.9}, {"member": "Y", "r²SCAN+rVV10": 126.9, "r²SCAN": 126.7, "PBEsol": 125.7, "LDA": 127.7}, {"member": "Gd", "r²SCAN+rVV10": 127.3, "r²SCAN": 127.1, "PBEsol": 126.2, "LDA": 128.2}, {"member": "La", "r²SCAN+rVV10": 127.2, "r²SCAN": 127.0, "PBEsol": 126.1, "LDA": 128.2}, {"member": "Lu", "r²SCAN+rVV10": 128.2, "r²SCAN": 128.0, "PBEsol": 127.1, "LDA": 129.1}, {"member": "In", "r²SCAN+rVV10": 132.5, "r²SCAN": 132.2, "PBEsol": 131.7, "LDA": 133.9}], "agreement": {"margin": 0.3, "all methods": {"on_each_member's_sign": {"agree": 7, "disagree": 0}, "on_each_pair's_order": {"agree": 19, "disagree": 0, "too_close_to_tell": 2}}, "r²SCAN against r²SCAN+rVV10": {"on_each_member's_sign": {"agree": 7, "disagree": 0}, "on_each_pair's_order": {"agree": 19, "disagree": 0, "too_close_to_tell": 2}, "mean_difference": -0.214, "mean_absolute_difference_as_percent_of_the_mean_size": 0.2, "mean_absolute_difference_in_changes_between_members_as_percent_of_their_mean_size": 1.6}, "PBEsol against r²SCAN+rVV10": {"on_each_member's_sign": {"agree": 7, "disagree": 0}, "on_each_pair's_order": {"agree": 19, "disagree": 0, "too_close_to_tell": 2}, "mean_difference": -1.09, "mean_absolute_difference_as_percent_of_the_mean_size": 0.8, "mean_absolute_difference_in_changes_between_members_as_percent_of_their_mean_size": 2.9}, "LDA against r²SCAN+rVV10": {"on_each_member's_sign": {"agree": 7, "disagree": 0}, "on_each_pair's_order": {"agree": 19, "disagree": 0, "too_close_to_tell": 2}, "mean_difference": 0.971, "mean_absolute_difference_as_percent_of_the_mean_size": 0.7, "mean_absolute_difference_in_changes_between_members_as_percent_of_their_mean_size": 4.7}}}]}